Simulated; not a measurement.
{"formula": "BaBiO3", "space_group": "C2/m", "property": "point defect", "of": {"defect": "F on O's site", "site": ["O", "8j", 0.0396, 0.2577, 0.3011]}, "method": {"name": "HSE06 supercell at one k-point, with the atoms held where r²SCAN left them after a search in PBEsol, and corrected for its size", "program": "VASP 6.6.1, with our DFT code for the band gap and the permittivities, and pydefect 0.10.1 for the correction", "known_error": "Twenty donors' levels were 0.13 eV from measured ones on average, but the eight deeper than 0.1 eV were 0.3 off and the worst 1.2."}, "notes": ["Only the nearest neighbours are listed, so longer bonds may be left out."], "caution": "Some of these results are doubtful; see the notes after them.", "structure": {"cell": {"a": 10.641, "b": 6.15, "c": 6.207, "beta": 125.33}, "sites": [["Ba", "4i", 0.2489, 0, 0.7425], ["Bi", "2a", 0, 0, 0], ["Bi", "2d", 0, 0.5, 0.5], ["O", "4i", 0.2606, 0, 0.1886], ["O", "8j", 0.0396, 0.2577, 0.3011]], "relaxed_in": "r²SCAN", "starting_structure": "a measured one from the Crystallography Open Database"}, "values": {"host_band_gap_eV": 0.68, "stable_charges": [1, 0], "further_charges_may_be_stable": true, "transition_levels": [{"charges": "+1/0", "above_valence_band_eV": null, "below_conduction_band_eV": null}]}, "ground_state": {"method": "r²SCAN", "program": "our DFT code", "energy_above_hull_meV_per_atom": 0, "magnetic_order": "none"}, "notes_on_the_results": {"notes": ["Charges from +1 to −1 were calculated, in a supercell of 60 atoms whose images lie 10.6 Å apart. There, at one mean-value k-point, away from Γ, VASP relaxed ten defect structures with PBEsol, and then, with r²SCAN, the best at each charge that the defect held. A relaxation stops, often at its first step in the second functional, once it is predicted to gain under 4 meV more in the first or 8 meV in the second, and that gain is counted. One that runs out of steps may have up to 50 meV left. The size correction (after Kumagai and Oba) uses a static permittivity of 30 to 40 by axis. Of two sites it is on the one that is lowest at a charge of +1, by 0.12 eV in PBEsol. Its other charges were started only there, and on another site its levels may differ.", "VASP then ran HSE06 on three of the defect's structures and on the perfect cell, with the atoms held. Those are the states that were stable in r²SCAN or might become so, and the hybrid hasn't tested any other charge. The valence-band top is the perfect cell's highest level, moved by r²SCAN's step from its k-point to the true top, and the gap of 0.7 eV is HSE06's by our DFT code. These values leave out spin–orbit coupling, which narrows the ground state's gap by 0.07 eV.", "As the Fermi level rises through the gap, the defect's charge goes from +1 to 0. (+1/0) isn't settled: at a charge of 0, not every starting structure settled in the search for a distortion that traps its electron. It isn't known whether the defect can turn negative.", "Counting from the valence-band top, the study from r²SCAN's energies, in the same gap, has (+1/0) not settled.", "At a charge of +1, it has 2 Bi at 2.33 to 2.47 Å and 2 Ba at 2.74 Å, where O had 2 Bi at 2.13 to 2.30 Å and 2 Ba at 2.81 to 2.84 Å, and lies 0.4 Å off the site.", "These further numbers aren't settled. By HSE06's own states, at +1, 0 and −1, (+1/0) lies 0.14 eV inside the conduction band.", "The remaining notes are on the crystal's structure and ground state.", "In r²SCAN, a gap as narrow as this crystal's is often half the real one, or less."]}, "run_times": {"this_property": ["Our DFT code, r²SCAN single point, 2 runs (10 atoms): 8 s (60 k-points) and 32 s (6×6×6 k-mesh) on 4 vCPUs (Intel Xeon).", "Our DFT code, HSE06 single point with band energies (10 atoms, 105 k-points, bands at 7 k-points): 82 s on 16 vCPUs (AMD EPYC).", "Our DFT code, r²SCAN single point with band energies (10 atoms, 5×5×5 k-mesh, bands at 4 k-points): 23 s on 4 vCPUs (Intel Xeon).", "Our DFT code, r²SCAN DFPT Γ-point phonons, permittivity and Born charges with their ground state (10 atoms, 5×5×5 k-mesh, 7×7×7 k-mesh for the density and further k-points of its own for the field's response): 50 s on 16 vCPUs (AMD EPYC).", "pydefect, finite-size charge corrections, 11 runs: 1 to 2 s each on 4 vCPUs, summing to 21 s.", "Its runs, timed or not, include those on the perfect crystal, and the semilocal search for the defect's structures."]}}